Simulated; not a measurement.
{"formula": "Pb2CuCl6", "space_group": "P2_1/c", "property": "relaxed structure and formation energy", "method": {"name": "r²SCAN+U+rVV10 (U = 3 eV on Cu)", "program": "dft", "known_error": "On oxides, oxysalts and halides of mono- and divalent Cu in our tests, each left out of the fit of its elements' energies, it missed measured formation enthalpies by 0.02 eV per atom on average. Its competing phases and elements may have used any of our builds. Put on one zero, their energies agreed within 0.13 meV per atom in nine of ten, but about one magnetic run in fifty ended in another state."}, "notes": ["A learned potential took the relaxation's first steps, and DFT finished it. No distortion of lower symmetry was looked for, except any that an order of spins or orbitals brings, so the crystal may be unstable against one.", "The values with spin–orbit coupling rest on a further run, with no atom moved and the spins started along c. All the others leave it out. In our tests on four compounds of Pb, formation energies lay 0.12 eV per atom below measured enthalpies on average without the coupling, and 0.03 below with it.", "The hull is built from a list of measured and predicted phases of these elements, in the same method. Most of those were relaxed by a learned potential and then loosely by DFT, which in a few left the potential's cell as it was.", "The energies of the metals with a U, and of O₂, F₂ and Cl₂, each have a shift that is fitted to measured formation enthalpies.", "A label such as Cl1 counts that element's sites, in the structure's order.", "The formation energy is relative to fcc Pb, Cu's fitted energy and Cl₂'s fitted energy.", "Our list of phases has no other structure of this formula, so none was compared.", "In our tests on five chlorides and bromides, the gap in r²SCAN with a U was up to 1.5 eV too narrow.", "r²SCAN+U+rVV10 can choose the wrong magnetic order, or give one to a crystal that really has none.", "Where Cu is beyond divalent, the gap and the moments can be false: r²SCAN with a U gave both to LaCuO₃, whose films are paramagnetic metals (Wang et al., arXiv:2504.07369, 2025)."], "caution": "Some of these results are doubtful; see the notes after them.", "structure": {"cell": {"a": 6.26, "b": 7.762, "c": 10.894, "beta": 123.62}, "sites": [["Pb", "4e", 0.2705, 0.1074, 0.7312], ["Cu", "2a", 0, 0, 0], ["Cl", "4e", 0.1379, 0.0234, 0.2426], ["Cl", "4e", 0.2213, 0.678, 0.052], ["Cl", "4e", 0.361, 0.1526, 0.0485]], "relaxed_in": "r²SCAN+U+rVV10 (U = 3 eV on Cu)", "before_relaxation": {"source": "a calculated one from the Alexandria database", "space_group": "P2_1/c", "cell": {"a": 6.546, "b": 8.122, "c": 11.056, "beta": 123.87}, "sites": [["Pb", "4e", 0.2465, 0.107, 0.7209], ["Cu", "2a", 0, 0, 0], ["Cl", "4e", 0.1183, 0.0326, 0.2374], ["Cl", "4e", 0.2159, 0.6655, 0.0524], ["Cl", "4e", 0.351, 0.1392, 0.0543]]}}, "values": {"formation_energy_eV_per_atom": -1.165, "energy_above_hull_meV_per_atom": 12, "band_gap_eV": 1.42, "gap_is_direct": false, "least_direct_gap_eV": 1.46, "density_g_per_cm3": 5.2, "volume_Å3_per_atom": 24.49, "magnetic_order": "ferromagnetic", "kind_of_order_is_decided_in_this_method": false, "net_moment_μB_per_formula_unit": 1.0, "formation_energy_with_spin_orbit_eV_per_atom": -1.093, "band_gap_with_spin_orbit_eV": 1.39, "dimensions_of_bonding": 3, "is_polar": false, "nearest_neighbours_Å": {"Cu–Cl": 2.29, "Pb–Cl": 2.85}, "neighbours": {"Pb": "8 Cl at 2.85 to 3.20 Å [1 more Cl at 3.70 Å]", "Cu": "6 Cl (2 at 2.29, 2 at 2.34 and 2 at 2.76 Å) [CuCl₆ octahedron, uneven bonds, angles 84 to 96°]", "Cl1": "1 Cu at 2.29 Å and 2 Pb at 2.91 and 3.01 Å", "Cl2": "1 Cu at 2.76 Å and 3 Pb (1 at 2.85, 1 at 2.96 and 1 at 3.19 Å)", "Cl3": "1 Cu at 2.34 Å and 3 Pb (2 at 3.00 and 1 at 3.20 Å)"}, "shortest_distances_of_other_pairs_Å": {"Pb–Cu": 3.71}, "lowest_mixture_of_other_formulas": [{"formula": "PbCl2", "space_group": "Pnma", "share_of_atoms": 0.667, "formation_energy_eV_per_atom": -1.389, "structure_is_from": "the Materials Project"}, {"formula": "CuCl2", "space_group": "C2/m", "share_of_atoms": 0.333, "formation_energy_eV_per_atom": -0.754, "structure_is_from": "the Materials Project"}], "energy_above_that_mixture_meV_per_atom": 12}, "notes_on_the_results": {"notes": ["The lowest orders that were compared lie within 1 meV per magnetic atom of each other, so in this method the crystal would order only below about 10 K, if at all, unless other pairs of spins couple more strongly.", "Through its 8 Cl, Pb shares a face with 1 Cu, edges with 4 Pb and 2 Cu, and corners with 6 Pb and 1 Cu. Through its 6 Cl, Cu shares faces with 2 Pb, edges with 4 Pb, and corners with 2 Pb.", "The relaxed crystal is itself among the listed phases, one from Alexandria.", "The magnetic order is undecided, since the lowest states are too close to rank with confidence.", "The gap depends on the order: in r²SCAN+U+rVV10 and on the same k-points, another state, with opposed spins and no net moment, has a gap that is 0.06 eV wider.", "Occupations of the d shells' natural orbitals, out of 1 for each spin, with U = 3 eV on Cu: Cu, majority 1.00 × 3, 0.99 × 2 and minority 1.00 × 3, 0.99, 0.45.", "The electrons with a U may settle in several states, and this is the lowest that a search found in this cell.", "The band gap is indirect, from a point near k = (0, 0.33, 0) to the zone-boundary point k = (0.5, 0, 0). Both edges of the gap belong to the minority spin. The least direct gap within one spin lies at a point near k = (0, 0.26, 0). Here k is in the reciprocal axes of the conventional cell."]}, "run_times": {"relaxation_and_ground_state": ["The learned potential PET-MAD, first guess at the structure, which DFT may not use (18 atoms): 19 s on 4 vCPUs (AMD EPYC).", "r²SCAN+U+rVV10 single point, 10 runs (spin-polarised): from 6 s (18 atoms, 24 k-points, light settings) to 22 s (36 atoms, 12 k-points, light settings) on 16 vCPUs, summing to 1.9 min.", "r²SCAN+U+rVV10 single point, 3 runs (18 atoms, light settings): from 10 s (24 k-points) to 24 s (12 k-points, spin-polarised) on 4 vCPUs, summing to 53 s.", "r²SCAN+U+rVV10 search for the lowest filling of the orbitals, 2 runs (18 atoms, 8 k-points, spin-polarised, light settings): 59 to 83 s each on 4 vCPUs (Intel Xeon).", "r²SCAN+U+rVV10 relaxation, 4 runs (spin-polarised): from 25 s (18 atoms, 96 k-points, 2 steps) to 64 s (36 atoms, 48 k-points, 2 steps) on 16 vCPUs (Intel Xeon), summing to 2.5 min.", "r²SCAN+U+rVV10 single point with band energies, 3 runs (18 atoms, spin-polarised): from 9 s (16 k-points, bands at 20 k-points) to 48 s (96 k-points, bands at 75 k-points) on 16 vCPUs, summing to 93 s.", "r²SCAN+U+rVV10+SOC single point with band energies (18 atoms, 16 k-points, bands at 20 k-points): 47 s on 16 vCPUs (Intel Xeon).", "Together these used 2.0 vCPU-hours."]}}